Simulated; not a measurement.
{"formula": "FeCuAl2", "space_group": "P4/mmm", "property": "Bader charges", "method": {"name": "r²SCAN, with Bader's analysis of the density", "program": "our DFT code", "known_error": "In our tests on over 100 crystals, our DFT code's and VASP's mean charges of an element differed by 0.01 e in the median, and by about 0.3 e at most, in perchlorates, where our DFT code's match a calculation with all the electrons."}, "notes": ["A Bader charge is not an oxidation state: in a salt it's usually smaller, and in an alloy it also counts how the atoms share the space.", "Our own script averages the atoms' charges, and gives any maximum of the density on a bond between two like atoms of a non-metal or metalloid to those atoms.", "Electrons between the atoms, as in an electride, count as an atom's unless the density has a maximum there.", "The remaining notes are on the crystal's structure and ground state.", "r²SCAN can give a metal moments that are too large, or that the real one lacks, and can choose the wrong order."], "structure": {"cell": {"a": 2.937, "c": 5.739}, "sites": [["Fe", "1a", 0, 0, 0], ["Cu", "1b", 0, 0, 0.5], ["Al", "2h", 0.5, 0.5, 0.2339]], "relaxed_in": "r²SCAN", "starting_structure": "a calculated one from the Alexandria database"}, "values": {"mean_charges_e": {"Fe": -2.14, "Cu": -1.26, "Al": 1.7}, "mean_basin_volumes_Å3": {"Fe": 19.1, "Cu": 17.1, "Al": 6.7}}, "ground_state": {"method": "r²SCAN", "program": "our DFT code", "energy_above_hull_meV_per_atom": 0, "magnetic_order": "antiferromagnetic"}, "run_times": {"this_property": ["Our DFT code, r²SCAN single point with Bader charges (8 atoms, 864 k-points, spin-polarised): 58 s on 4 vCPUs (AMD EPYC)."]}}